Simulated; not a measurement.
{"material": "amorphous Al₀.₇Zn₀.₃O₁.₃₅ on 4H-SiC", "family": "amorphous insulators on GaN and silicon carbide", "design": {"channel": "4H-SiC", "host": "Al", "guest": "Zn", "share": 0.3, "nitrogen": 0}, "what": "one periodic stack of amorphous Al₀.₇Zn₀.₃O₁.₃₅ and 4H-SiC(0001), with two interfaces", "formula": "Al36Zn15C120H24O81Si120", "method": "Quenched from the melt with the learned potential PET-MAD, and partly relaxed in r²SCAN with the channel's inner planes held. The barriers use this stack's line-up, HSE06 edges for the channel, and dielectric-dependent PBE0 edges for the vibrating glass. The channel is two mirrored halves, whose backs are capped with hydrogen and face each other across a gap.", "check_against_measurements": {"summary": "Barriers for holes were compared with 18 photoemission values from three groups, mostly of simple oxides on GaN. A change of insulator within one group's values was 0.63 eV off, against 1.03 eV for predicting no change, but among the metal oxides alone it was hardly better than predicting no change. Barriers for electrons failed the same check (1.6 eV off, no better than no change), and oxynitrides, the interface's own dipole and the other properties are unchecked.", "properties": {"barrier for holes": {"bar": "missed, with an error in a change of 0.63 eV, where 0.5 was allowed and predicting no change gives 1.03", "least_change_taken_as_resolved": "0.65 eV"}}, "failed": {"barrier for electrons": "an error in a change of 1.63 eV, against a bar of 0.50 and 1.60 for predicting no change"}}, "known_limit": "Against 12 measured cases on GaN and SiC, ten of this method's conduction edges were within about 0.8 eV, as often high as low. MgO's was about 3 eV too low, and that of an oxide of Al and Ti 1.5 eV too high. So a change in the barrier for electrons between insulators was no better than predicting none.", "caveats": ["By our own rule, a cell is partly crystallised if its cations' strongest Bragg peak is over half a perfect crystal's. Glassy ones have 0.15 to 0.4 of it, and some lie between.", "The hybrid's gaps of these glasses can miss those of real films by about 2 eV either way. Silica's is 9.9 eV against a measured 8.9 (Afanas'ev and Stesmans, 2000), and MgO's barriers on GaN are 2.3 eV for holes and 0.1 for electrons, against a measured 1.2 and 2.8 (Supardan and colleagues, 2019)."], "against_photoemission": "This very pair wasn't compared. In the check's Al₂O₃ on 4H-SiC, the insulator's conduction edge over the channel's valence edge is 0.82 eV below one group's measured value, and the barrier for holes is 0.71 eV above one group's measured value. This design may miss by another amount.", "quench_ps": 13.8, "partly_crystallised": false, "strongest_bragg_peak_of_the_cations": 0.207, "barriers_ev": {"electrons": -0.26, "holes": 3.173}, "r2scan_gap_at_one_k_point_ev": 2.113, "largest_force_left_ev_angstrom": 0.081, "structure_from_learned_potential": {"lattice_angstrom": [[9.228, 5.328, 0.0], [-9.228, 5.328, 0.0], [0.0, 0.0, 47.093]], "sites_fractional": [["Si", 0.9986, 0.5041, 0.5813], ["Si", 0.169, 0.8449, 0.5821], ["Si", 0.0012, 0.0081, 0.583], ["Si", 0.1629, 0.339, 0.5828], ["Si", 0.3349, 0.6722, 0.5816], ["Si", 0.3379, 0.1725, 0.5817], ["Si", 0.5025, 0.5033, 0.5824], ["Si", 0.6694, 0.84, 0.5831], ["Si", 0.503, 0.0056, 0.5805], ["Si", 0.6689, 0.3431, 0.5821], ["Si", 0.8416, 0.6742, 0.5819], ["Si", 0.8346, 0.1733, 0.5814], ["C", 0.167, 0.6731, 0.5696], ["C", 0.3365, 0.0054, 0.5678], ["C", 0.1688, 0.1741, 0.5696], ["C", 0.3337, 0.5037, 0.5696], ["C", 0.5016, 0.8368, 0.5684], ["C", 0.5022, 0.3389, 0.5683], ["C", 0.6698, 0.6722, 0.5701], ["C", 0.8343, 0.006, 0.5688], ["C", 0.6686, 0.1741, 0.5687], ["C", 0.8351, 0.5051, 0.5676], ["C", 0.0034, 0.8431, 0.5685], ["C", 0.9995, 0.338, 0.5682], ["Si", 0.1665, 0.668, 0.5288], ["Si", 0.3337, 0.0007, 0.5282], ["Si", 0.1668, 0.168, 0.529], ["Si", 0.3333, 0.5002, 0.5288], ["Si", 0.5003, 0.8336, 0.5284], ["Si", 0.5005, 0.3343, 0.5285], ["Si", 0.6672, 0.6677, 0.5292], ["Si", 0.8335, 0.0008, 0.5287], ["Si", 0.6671, 0.1682, 0.5284], ["Si", 0.8334, 0.5006, 0.5282], ["Si", 0.0006, 0.8352, 0.5286], ["Si", 0.9997, 0.3337, 0.5283], ["C", 0.1667, 0.5, 0.5152], ["C", 0.3333, 0.8333, 0.5152], ["C", 0.1667, 1.0, 0.5152], ["C", 0.3333, 0.3333, 0.5152], ["C", 0.5, 0.6667, 0.5152], ["C", 0.5, 0.1667, 0.5152], ["C", 0.6667, 0.5, 0.5152], ["C", 0.8333, 0.8333, 0.5152], ["C", 0.6667, 1.0, 0.5152], ["C", 0.8333, 0.3333, 0.5152], ["C", 0.0, 0.6667, 0.5152], ["C", 0.0, 0.1667, 0.5152], ["Si", 0.1667, 0.5, 0.475], ["Si", 0.3333, 0.8333, 0.475], ["Si", 0.1667, 1.0, 0.475], ["Si", 0.3333, 0.3333, 0.475], ["Si", 0.5, 0.6667, 0.475], ["Si", 0.5, 0.1667, 0.475], ["Si", 0.6667, 0.5, 0.475], ["Si", 0.8333, 0.8333, 0.475], ["Si", 0.6667, 1.0, 0.475], ["Si", 0.8333, 0.3333, 0.475], ["Si", 0.0, 0.6667, 0.475], ["Si", 0.0, 0.1667, 0.475], ["C", 0.1667, 0.6667, 0.4616], ["C", 0.3333, 0.0, 0.4616], ["C", 0.1667, 0.1667, 0.4616], ["C", 0.3333, 0.5, 0.4616], ["C", 0.5, 0.8333, 0.4616], ["C", 0.5, 0.3333, 0.4616], ["C", 0.6667, 0.6667, 0.4616], ["C", 0.8333, 0.0, 0.4616], ["C", 0.6667, 0.1667, 0.4616], ["C", 0.8333, 0.5, 0.4616], ["C", 0.0, 0.8333, 0.4616], ["C", 0.0, 0.3333, 0.4616], ["Si", 0.1667, 0.6667, 0.4215], ["Si", 0.3333, 0.0, 0.4215], ["Si", 0.1667, 0.1667, 0.4215], ["Si", 0.3333, 0.5, 0.4215], ["Si", 0.5, 0.8333, 0.4215], ["Si", 0.5, 0.3333, 0.4215], ["Si", 0.6667, 0.6667, 0.4215], ["Si", 0.8333, 0.0, 0.4215], ["Si", 0.6667, 0.1667, 0.4215], ["Si", 0.8333, 0.5, 0.4215], ["Si", 0.0, 0.8333, 0.4215], ["Si", 0.0, 0.3333, 0.4215], ["C", 1.0, 0.5, 0.4083], ["C", 0.1667, 0.8333, 0.4083], ["C", 0.0, 0.0, 0.4083], ["C", 0.1667, 0.3333, 0.4083], ["C", 0.3333, 0.6667, 0.4083], ["C", 0.3333, 0.1667, 0.4083], ["C", 0.5, 0.5, 0.4083], ["C", 0.6667, 0.8333, 0.4083], ["C", 0.5, 1.0, 0.4083], ["C", 0.6667, 0.3333, 0.4083], ["C", 0.8333, 0.6667, 0.4083], ["C", 0.8333, 0.1667, 0.4083], ["Si", 1.0, 0.5, 0.3681], ["Si", 0.1667, 0.8333, 0.3681], ["Si", 0.0, 0.0, 0.3681], ["Si", 0.1667, 0.3333, 0.3681], ["Si", 0.3333, 0.6667, 0.3681], ["Si", 0.3333, 0.1667, 0.3681], ["Si", 0.5, 0.5, 0.3681], ["Si", 0.6667, 0.8333, 0.3681], ["Si", 0.5, 1.0, 0.3681], ["Si", 0.6667, 0.3333, 0.3681], ["Si", 0.8333, 0.6667, 0.3681], ["Si", 0.8333, 0.1667, 0.3681], ["C", 0.1667, 0.6667, 0.3547], ["C", 0.3333, 0.0, 0.3547], ["C", 0.1667, 0.1667, 0.3547], ["C", 0.3333, 0.5, 0.3547], ["C", 0.5, 0.8333, 0.3547], ["C", 0.5, 0.3333, 0.3547], ["C", 0.6667, 0.6667, 0.3547], ["C", 0.8333, 0.0, 0.3547], ["C", 0.6667, 0.1667, 0.3547], ["C", 0.8333, 0.5, 0.3547], ["C", 0.0, 0.8333, 0.3547], ["C", 0.0, 0.3333, 0.3547], ["H", 0.1667, 0.6667, 0.3319], ["H", 0.3333, 0.0, 0.3319], ["H", 0.1667, 0.1667, 0.3319], ["H", 0.3333, 0.5, 0.3319], ["H", 0.5, 0.8333, 0.3319], ["H", 0.5, 0.3333, 0.3319], ["H", 0.6667, 0.6667, 0.3319], ["H", 0.8333, 0.0, 0.3319], ["H", 0.6667, 0.1667, 0.3319], ["H", 0.8333, 0.5, 0.3319], ["H", 0.0, 0.8333, 0.3319], ["H", 0.0, 0.3333, 0.3319], ["Si", 0.9942, 0.499, 0.0002], ["Si", 0.1618, 0.8313, 0.9978], ["Si", 0.9993, 0.0029, 0.9994], ["Si", 0.1622, 0.3345, 0.9997], ["Si", 0.3279, 0.6686, 0.9987], ["Si", 0.329, 0.1682, 0.0011], ["Si", 0.4992, 0.5057, 0.0006], ["Si", 0.668, 0.8331, 0.0011], ["Si", 0.4973, 0.0038, 0.9984], ["Si", 0.6622, 0.3333, 0.9999], ["Si", 0.83, 0.6638, 0.0005], ["Si", 0.8349, 0.1676, 0.999], ["C", 0.1618, 0.6662, 0.0131], ["C", 0.3295, 0.0002, 0.0128], ["C", 0.164, 0.169, 0.0133], ["C", 0.3291, 0.5008, 0.0127], ["C", 0.4988, 0.8355, 0.0117], ["C", 0.4972, 0.3348, 0.0134], ["C", 0.6665, 0.6677, 0.0147], ["C", 0.8329, 0.0021, 0.0135], ["C", 0.6672, 0.1681, 0.0124], ["C", 0.8291, 0.4982, 0.0137], ["C", 0.9969, 0.8343, 0.0123], ["C", 0.9979, 0.3341, 0.0132], ["Si", 0.1659, 0.6667, 0.053], ["Si", 0.3325, 0.9995, 0.053], ["Si", 0.1662, 0.167, 0.0536], ["Si", 0.3322, 0.5001, 0.0531], ["Si", 0.4995, 0.8338, 0.0527], ["Si", 0.4997, 0.3336, 0.0535], ["Si", 0.6669, 0.667, 0.054], ["Si", 0.8333, 0.0004, 0.0535], ["Si", 0.667, 0.1668, 0.0529], ["Si", 0.8326, 0.4996, 0.0536], ["Si", 0.9996, 0.8336, 0.0529], ["Si", 0.9997, 0.3335, 0.0534], ["C", 0.1667, 0.5, 0.0667], ["C", 0.3333, 0.8333, 0.0667], ["C", 0.1667, 1.0, 0.0667], ["C", 0.3333, 0.3333, 0.0667], ["C", 0.5, 0.6667, 0.0667], ["C", 0.5, 0.1667, 0.0667], ["C", 0.6667, 0.5, 0.0667], ["C", 0.8333, 0.8333, 0.0667], ["C", 0.6667, 1.0, 0.0667], ["C", 0.8333, 0.3333, 0.0667], ["C", 0.0, 0.6667, 0.0667], ["C", 0.0, 0.1667, 0.0667], ["Si", 0.1667, 0.5, 0.1069], ["Si", 0.3333, 0.8333, 0.1069], ["Si", 0.1667, 1.0, 0.1069], ["Si", 0.3333, 0.3333, 0.1069], ["Si", 0.5, 0.6667, 0.1069], ["Si", 0.5, 0.1667, 0.1069], ["Si", 0.6667, 0.5, 0.1069], ["Si", 0.8333, 0.8333, 0.1069], ["Si", 0.6667, 1.0, 0.1069], ["Si", 0.8333, 0.3333, 0.1069], ["Si", 0.0, 0.6667, 0.1069], ["Si", 0.0, 0.1667, 0.1069], ["C", 0.1667, 0.6667, 0.1203], ["C", 0.3333, 0.0, 0.1203], ["C", 0.1667, 0.1667, 0.1203], ["C", 0.3333, 0.5, 0.1203], ["C", 0.5, 0.8333, 0.1203], ["C", 0.5, 0.3333, 0.1203], ["C", 0.6667, 0.6667, 0.1203], ["C", 0.8333, 0.0, 0.1203], ["C", 0.6667, 0.1667, 0.1203], ["C", 0.8333, 0.5, 0.1203], ["C", 0.0, 0.8333, 0.1203], ["C", 0.0, 0.3333, 0.1203], ["Si", 0.1667, 0.6667, 0.1604], ["Si", 0.3333, 0.0, 0.1604], ["Si", 0.1667, 0.1667, 0.1604], ["Si", 0.3333, 0.5, 0.1604], ["Si", 0.5, 0.8333, 0.1604], ["Si", 0.5, 0.3333, 0.1604], ["Si", 0.6667, 0.6667, 0.1604], ["Si", 0.8333, 0.0, 0.1604], ["Si", 0.6667, 0.1667, 0.1604], ["Si", 0.8333, 0.5, 0.1604], ["Si", 0.0, 0.8333, 0.1604], ["Si", 0.0, 0.3333, 0.1604], ["C", 1.0, 0.5, 0.1737], ["C", 0.1667, 0.8333, 0.1737], ["C", 0.0, 0.0, 0.1737], ["C", 0.1667, 0.3333, 0.1737], ["C", 0.3333, 0.6667, 0.1737], ["C", 0.3333, 0.1667, 0.1737], ["C", 0.5, 0.5, 0.1737], ["C", 0.6667, 0.8333, 0.1737], ["C", 0.5, 1.0, 0.1737], ["C", 0.6667, 0.3333, 0.1737], ["C", 0.8333, 0.6667, 0.1737], ["C", 0.8333, 0.1667, 0.1737], ["Si", 1.0, 0.5, 0.2139], ["Si", 0.1667, 0.8333, 0.2139], ["Si", 0.0, 0.0, 0.2139], ["Si", 0.1667, 0.3333, 0.2139], ["Si", 0.3333, 0.6667, 0.2139], ["Si", 0.3333, 0.1667, 0.2139], ["Si", 0.5, 0.5, 0.2139], ["Si", 0.6667, 0.8333, 0.2139], ["Si", 0.5, 1.0, 0.2139], ["Si", 0.6667, 0.3333, 0.2139], ["Si", 0.8333, 0.6667, 0.2139], ["Si", 0.8333, 0.1667, 0.2139], ["C", 0.1667, 0.6667, 0.2273], ["C", 0.3333, 0.0, 0.2273], ["C", 0.1667, 0.1667, 0.2273], ["C", 0.3333, 0.5, 0.2273], ["C", 0.5, 0.8333, 0.2273], ["C", 0.5, 0.3333, 0.2273], ["C", 0.6667, 0.6667, 0.2273], ["C", 0.8333, 0.0, 0.2273], ["C", 0.6667, 0.1667, 0.2273], ["C", 0.8333, 0.5, 0.2273], ["C", 0.0, 0.8333, 0.2273], ["C", 0.0, 0.3333, 0.2273], ["H", 0.1667, 0.6667, 0.25], ["H", 0.3333, 0.0, 0.25], ["H", 0.1667, 0.1667, 0.25], ["H", 0.3333, 0.5, 0.25], ["H", 0.5, 0.8333, 0.25], ["H", 0.5, 0.3333, 0.25], ["H", 0.6667, 0.6667, 0.25], ["H", 0.8333, 0.0, 0.25], ["H", 0.6667, 0.1667, 0.25], ["H", 0.8333, 0.5, 0.25], ["H", 0.0, 0.8333, 0.25], ["H", 0.0, 0.3333, 0.25], ["O", 0.0084, 0.688, 0.6718], ["O", 0.5679, 0.0886, 0.7218], ["Al", 0.8691, 0.7302, 0.6753], ["O", 0.9445, 0.033, 0.8544], ["Al", 0.7576, 0.2593, 0.782], ["Al", 0.7986, 0.4765, 0.9398], ["Zn", 0.1448, 0.693, 0.9361], ["O", 0.8576, 0.1647, 0.9638], ["O", 0.0245, 0.5921, 0.7235], ["O", 0.8313, 0.1761, 0.6175], ["Al", 0.6872, 0.622, 0.737], ["Al", 0.9809, 0.3481, 0.6403], ["O", 0.1096, 0.4903, 0.672], ["Al", 0.987, 0.3498, 0.9408], ["Zn", 0.4622, 0.9428, 0.6907], ["O", 0.3241, 0.5028, 0.7702], ["Al", 0.9683, 0.7954, 0.9068], ["Zn", 0.3283, 0.264, 0.6843], ["O", 0.4066, 0.4017, 0.8216], ["Al", 0.07, 0.1592, 0.8816], ["O", 0.8369, 0.6659, 0.7668], ["Zn", 0.6233, 0.2169, 0.6544], ["Al", 0.2666, 0.3618, 0.7956], ["O", 0.8978, 0.7559, 0.871], ["Zn", 0.0043, 0.4252, 0.8133], ["Zn", 0.3332, 0.826, 0.6354], ["O", 0.9046, 0.9148, 0.6734], ["O", 0.7171, 0.9957, 0.9193], ["O", 0.6465, 0.3287, 0.9645], ["Al", 0.78, 0.7591, 0.7897], ["Al", 0.4771, 0.0304, 0.7575], ["O", 0.0045, 0.025, 0.9646], ["Zn", 0.4431, 0.6971, 0.7656], ["O", 0.8913, 0.2905, 0.7111], ["O", 0.7968, 0.2289, 0.8167], ["O", 0.1511, 0.823, 0.9641], ["O", 0.7848, 0.1393, 0.7611], ["Zn", 0.8466, 0.4455, 0.6973], ["Al", 0.4844, 0.1698, 0.9483], ["O", 0.8186, 0.3287, 0.9241], ["O", 0.186, 0.1055, 0.6629], ["O", 0.7665, 0.968, 0.7246], ["Al", 0.7647, 0.3026, 0.848], ["O", 0.9827, 0.4893, 0.6165], ["Al", 0.7215, 0.9472, 0.7638], ["O", 0.5815, 0.2111, 0.7714], ["O", 0.7207, 0.6875, 0.8239], ["O", 0.5408, 0.6609, 0.9185], ["O", 0.9967, 0.2166, 0.6646], ["O", 0.8673, 0.6701, 0.6153], ["O", 0.1564, 0.8737, 0.9027], ["O", 0.4957, 0.4652, 0.8704], ["O", 0.7314, 0.5693, 0.6602], ["O", 0.6736, 0.8618, 0.6176], ["O", 0.3004, 0.9865, 0.755], ["Al", 0.5039, 0.4786, 0.9074], ["Al", 0.0569, 0.3369, 0.6946], ["Al", 0.5954, 0.5062, 0.8377], ["O", 0.1261, 0.1008, 0.9131], ["Zn", 0.3792, 0.5831, 0.6992], ["O", 0.2109, 0.3784, 0.7141], ["Al", 0.6741, 0.0116, 0.6324], ["O", 0.8102, 0.7352, 0.7112], ["Al", 0.225, 0.0917, 0.746], ["O", 0.8273, 0.8312, 0.922], ["O", 0.1488, 0.3252, 0.9636], ["O", 0.1731, 0.3389, 0.866], ["O", 0.8352, 0.9473, 0.7931], ["O", 0.7022, 0.1735, 0.8729], ["O", 0.3493, 0.1688, 0.6157], ["Al", 0.5492, 0.4571, 0.6505], ["O", 0.6545, 0.7435, 0.7626], ["O", 0.4102, 0.4792, 0.6686], ["Al", 0.1303, 0.6509, 0.6915], ["O", 0.6785, 0.3658, 0.6168], ["O", 0.5178, 0.0051, 0.6155], ["O", 0.335, 0.6721, 0.6169], ["O", 0.0014, 0.0164, 0.6173], ["O", 0.0964, 0.3132, 0.809], ["Al", 0.6663, 0.8282, 0.9029], ["Zn", 0.5575, 0.2798, 0.7313], ["Al", 0.9021, 0.5558, 0.7515], ["O", 0.6447, 0.0494, 0.6669], ["Al", 0.7774, 0.1707, 0.9042], ["O", 0.3296, 0.1799, 0.9653], ["O", 0.3644, 0.2406, 0.7239], ["O", 0.97, 0.2255, 0.9057], ["Zn", 0.3173, 0.5023, 0.6359], ["O", 0.1412, 0.3529, 0.6177], ["O", 0.9678, 0.4773, 0.9654], ["Al", 0.2611, 0.0297, 0.6403], ["O", 0.3156, 0.6703, 0.9646], ["O", 0.3355, 0.9537, 0.6632], ["O", 0.5106, 0.2945, 0.6676], ["Zn", 0.9298, 0.1228, 0.8186], ["O", 0.9587, 0.4531, 0.854], ["O", 0.8106, 0.6364, 0.9658], ["Al", 0.6732, 0.6598, 0.9467], ["O", 0.1359, 0.5108, 0.9211], ["Al", 0.3256, 0.3296, 0.8563], ["Al", 0.7542, 0.1279, 0.723], ["Zn", 0.3304, 0.5419, 0.9396], ["O", 0.4959, 0.0289, 0.9645], ["O", 0.8341, 0.3756, 0.6591], ["O", 0.0587, 0.0174, 0.7296], ["Zn", 0.0829, 0.4372, 0.8834], ["O", 0.935, 0.6168, 0.9155], ["O", 0.5281, 0.8992, 0.7673], ["O", 0.4942, 0.4961, 0.6172], ["O", 0.2531, 0.2409, 0.7689], ["Al", 0.8153, 0.8387, 0.8527], ["O", 0.5112, 0.5342, 0.9668], ["O", 0.1856, 0.8692, 0.6168], ["Zn", 0.8803, 0.5677, 0.8725], ["O", 0.6601, 0.8173, 0.8673], ["O", 0.3325, 0.3739, 0.9221], ["O", 0.325, 0.732, 0.6979], ["Al", 0.8992, 0.9285, 0.7119], ["O", 0.5003, 0.534, 0.7271], ["O", 0.7033, 0.4277, 0.8435], ["O", 0.9008, 0.443, 0.7789], ["O", 0.6974, 0.8317, 0.9664], ["O", 0.2529, 0.1493, 0.866], ["O", 0.7314, 0.4665, 0.7298], ["Al", 0.8409, 0.5176, 0.6353], ["Al", 0.2106, 0.2179, 0.9427], ["Al", 0.3318, 0.3845, 0.7409], ["O", 0.4296, 0.1559, 0.9139], ["Al", 0.2627, 0.0598, 0.8974], ["O", 0.6618, 0.5073, 0.923], ["Al", 0.0155, 0.0697, 0.6524], ["Al", 0.8377, 0.9896, 0.947]]}, "structure_after_r2scan": {"lattice_angstrom": [[9.228, 5.328, 0.0], [-9.228, 5.328, 0.0], [0.0, 0.0, 47.093]], "sites_fractional": [["Si", 0.9991, 0.4991, 0.5815], ["Si", 0.1706, 0.8414, 0.5823], ["Si", 0.0012, 0.003, 0.5828], ["Si", 0.1631, 0.3339, 0.5824], ["Si", 0.3354, 0.6669, 0.5817], ["Si", 0.338, 0.169, 0.5817], ["Si", 0.5033, 0.4999, 0.5816], ["Si", 0.6696, 0.8347, 0.5826], ["Si", 0.504, 0.0022, 0.5808], ["Si", 0.6683, 0.3405, 0.5822], ["Si", 0.843, 0.6696, 0.5828], ["Si", 0.8347, 0.1687, 0.5812], ["C", 0.1676, 0.6692, 0.57], ["C", 0.3376, 0.0024, 0.568], ["C", 0.1689, 0.1697, 0.5696], ["C", 0.334, 0.4997, 0.5693], ["C", 0.5016, 0.8331, 0.5685], ["C", 0.502, 0.3351, 0.568], ["C", 0.6715, 0.6685, 0.57], ["C", 0.8346, 0.002, 0.5687], ["C", 0.669, 0.1715, 0.5691], ["C", 0.8359, 0.5015, 0.5679], ["C", 0.0037, 0.8385, 0.5689], ["C", 1.0, 0.3339, 0.5682], ["Si", 0.1665, 0.6674, 0.5289], ["Si", 0.334, 0.0002, 0.5283], ["Si", 0.1669, 0.1672, 0.529], ["Si", 0.3333, 0.4995, 0.5287], ["Si", 0.5001, 0.833, 0.5285], ["Si", 0.5005, 0.3335, 0.5283], ["Si", 0.6679, 0.6672, 0.5291], ["Si", 0.8335, 0.0001, 0.5286], ["Si", 0.667, 0.1679, 0.5286], ["Si", 0.8335, 0.5, 0.5284], ["Si", 0.0006, 0.8343, 0.5288], ["Si", 0.9996, 0.333, 0.5282], ["C", 0.1667, 0.5, 0.5152], ["C", 0.3333, 0.8333, 0.5152], ["C", 0.1667, 1.0, 0.5152], ["C", 0.3333, 0.3333, 0.5152], ["C", 0.5, 0.6667, 0.5152], ["C", 0.5, 0.1667, 0.5152], ["C", 0.6667, 0.5, 0.5152], ["C", 0.8333, 0.8333, 0.5152], ["C", 0.6667, 1.0, 0.5152], ["C", 0.8333, 0.3333, 0.5152], ["C", 0.0, 0.6667, 0.5152], ["C", 0.0, 0.1667, 0.5152], ["Si", 0.1667, 0.5, 0.475], ["Si", 0.3333, 0.8333, 0.475], ["Si", 0.1667, 1.0, 0.475], ["Si", 0.3333, 0.3333, 0.475], ["Si", 0.5, 0.6667, 0.475], ["Si", 0.5, 0.1667, 0.475], ["Si", 0.6667, 0.5, 0.475], ["Si", 0.8333, 0.8333, 0.475], ["Si", 0.6667, 1.0, 0.475], ["Si", 0.8333, 0.3333, 0.475], ["Si", 0.0, 0.6667, 0.475], ["Si", 0.0, 0.1667, 0.475], ["C", 0.1667, 0.6667, 0.4616], ["C", 0.3333, 0.0, 0.4616], ["C", 0.1667, 0.1667, 0.4616], ["C", 0.3333, 0.5, 0.4616], ["C", 0.5, 0.8333, 0.4616], ["C", 0.5, 0.3333, 0.4616], ["C", 0.6667, 0.6667, 0.4616], ["C", 0.8333, 0.0, 0.4616], ["C", 0.6667, 0.1667, 0.4616], ["C", 0.8333, 0.5, 0.4616], ["C", 0.0, 0.8333, 0.4616], ["C", 0.0, 0.3333, 0.4616], ["Si", 0.1667, 0.6667, 0.4215], ["Si", 0.3333, 0.0, 0.4215], ["Si", 0.1667, 0.1667, 0.4215], ["Si", 0.3333, 0.5, 0.4215], ["Si", 0.5, 0.8333, 0.4215], ["Si", 0.5, 0.3333, 0.4215], ["Si", 0.6667, 0.6667, 0.4215], ["Si", 0.8333, 0.0, 0.4215], ["Si", 0.6667, 0.1667, 0.4215], ["Si", 0.8333, 0.5, 0.4215], ["Si", 0.0, 0.8333, 0.4215], ["Si", 0.0, 0.3333, 0.4215], ["C", 1.0, 0.5, 0.4083], ["C", 0.1667, 0.8333, 0.4083], ["C", 0.0, 0.0, 0.4083], ["C", 0.1667, 0.3333, 0.4083], ["C", 0.3333, 0.6667, 0.4083], ["C", 0.3333, 0.1667, 0.4083], ["C", 0.5, 0.5, 0.4083], ["C", 0.6667, 0.8333, 0.4083], ["C", 0.5, 1.0, 0.4083], ["C", 0.6667, 0.3333, 0.4083], ["C", 0.8333, 0.6667, 0.4083], ["C", 0.8333, 0.1667, 0.4083], ["Si", 1.0, 0.5, 0.3681], ["Si", 0.1667, 0.8333, 0.3681], ["Si", 0.0, 0.0, 0.3681], ["Si", 0.1667, 0.3333, 0.3681], ["Si", 0.3333, 0.6667, 0.3681], ["Si", 0.3333, 0.1667, 0.3681], ["Si", 0.5, 0.5, 0.3681], ["Si", 0.6667, 0.8333, 0.3681], ["Si", 0.5, 1.0, 0.3681], ["Si", 0.6667, 0.3333, 0.3681], ["Si", 0.8333, 0.6667, 0.3681], ["Si", 0.8333, 0.1667, 0.3681], ["C", 0.1667, 0.6667, 0.3547], ["C", 0.3333, 0.0, 0.3547], ["C", 0.1667, 0.1667, 0.3547], ["C", 0.3333, 0.5, 0.3547], ["C", 0.5, 0.8333, 0.3547], ["C", 0.5, 0.3333, 0.3547], ["C", 0.6667, 0.6667, 0.3547], ["C", 0.8333, 0.0, 0.3547], ["C", 0.6667, 0.1667, 0.3547], ["C", 0.8333, 0.5, 0.3547], ["C", 0.0, 0.8333, 0.3547], ["C", 0.0, 0.3333, 0.3547], ["H", 0.1667, 0.6667, 0.3319], ["H", 0.3333, 0.0, 0.3319], ["H", 0.1667, 0.1667, 0.3319], ["H", 0.3333, 0.5, 0.3319], ["H", 0.5, 0.8333, 0.3319], ["H", 0.5, 0.3333, 0.3319], ["H", 0.6667, 0.6667, 0.3319], ["H", 0.8333, 0.0, 0.3319], ["H", 0.6667, 0.1667, 0.3319], ["H", 0.8333, 0.5, 0.3319], ["H", 0.0, 0.8333, 0.3319], ["H", 0.0, 0.3333, 0.3319], ["Si", 0.9933, 0.4948, 0.0005], ["Si", 0.1615, 0.8277, 0.9979], ["Si", 0.9996, 0.9995, 0.9996], ["Si", 0.162, 0.3307, 0.0001], ["Si", 0.3274, 0.6648, 0.9986], ["Si", 0.3294, 0.1647, 0.0014], ["Si", 0.4991, 0.5019, 0.0009], ["Si", 0.6677, 0.8287, 0.001], ["Si", 0.4972, 0.0003, 0.9987], ["Si", 0.6621, 0.3296, 0.0004], ["Si", 0.8299, 0.66, 0.0007], ["Si", 0.8337, 0.163, 0.9993], ["C", 0.1616, 0.6627, 0.013], ["C", 0.3291, 0.9968, 0.0128], ["C", 0.1642, 0.1658, 0.0134], ["C", 0.3291, 0.4978, 0.0127], ["C", 0.4987, 0.8319, 0.0115], ["C", 0.4971, 0.3319, 0.0135], ["C", 0.6662, 0.6642, 0.0147], ["C", 0.8324, 0.9981, 0.0134], ["C", 0.6669, 0.1647, 0.0126], ["C", 0.8291, 0.4951, 0.0139], ["C", 0.9968, 0.8312, 0.0122], ["C", 0.9974, 0.3305, 0.0132], ["Si", 0.1657, 0.666, 0.053], ["Si", 0.3323, 0.9989, 0.053], ["Si", 0.1662, 0.1665, 0.0536], ["Si", 0.3321, 0.4995, 0.0531], ["Si", 0.4996, 0.8332, 0.0527], ["Si", 0.4997, 0.3332, 0.0536], ["Si", 0.6669, 0.6664, 0.054], ["Si", 0.8331, 0.9997, 0.0535], ["Si", 0.6671, 0.1662, 0.053], ["Si", 0.8325, 0.499, 0.0537], ["Si", 0.9994, 0.833, 0.0529], ["Si", 0.9996, 0.3329, 0.0534], ["C", 0.1667, 0.5, 0.0667], ["C", 0.3333, 0.8333, 0.0667], ["C", 0.1667, 1.0, 0.0667], ["C", 0.3333, 0.3333, 0.0667], ["C", 0.5, 0.6667, 0.0667], ["C", 0.5, 0.1667, 0.0667], ["C", 0.6667, 0.5, 0.0667], ["C", 0.8333, 0.8333, 0.0667], ["C", 0.6667, 1.0, 0.0667], ["C", 0.8333, 0.3333, 0.0667], ["C", 0.0, 0.6667, 0.0667], ["C", 0.0, 0.1667, 0.0667], ["Si", 0.1667, 0.5, 0.1069], ["Si", 0.3333, 0.8333, 0.1069], ["Si", 0.1667, 1.0, 0.1069], ["Si", 0.3333, 0.3333, 0.1069], ["Si", 0.5, 0.6667, 0.1069], ["Si", 0.5, 0.1667, 0.1069], ["Si", 0.6667, 0.5, 0.1069], ["Si", 0.8333, 0.8333, 0.1069], ["Si", 0.6667, 1.0, 0.1069], ["Si", 0.8333, 0.3333, 0.1069], ["Si", 0.0, 0.6667, 0.1069], ["Si", 0.0, 0.1667, 0.1069], ["C", 0.1667, 0.6667, 0.1203], ["C", 0.3333, 0.0, 0.1203], ["C", 0.1667, 0.1667, 0.1203], ["C", 0.3333, 0.5, 0.1203], ["C", 0.5, 0.8333, 0.1203], ["C", 0.5, 0.3333, 0.1203], ["C", 0.6667, 0.6667, 0.1203], ["C", 0.8333, 0.0, 0.1203], ["C", 0.6667, 0.1667, 0.1203], ["C", 0.8333, 0.5, 0.1203], ["C", 0.0, 0.8333, 0.1203], ["C", 0.0, 0.3333, 0.1203], ["Si", 0.1667, 0.6667, 0.1604], ["Si", 0.3333, 0.0, 0.1604], ["Si", 0.1667, 0.1667, 0.1604], ["Si", 0.3333, 0.5, 0.1604], ["Si", 0.5, 0.8333, 0.1604], ["Si", 0.5, 0.3333, 0.1604], ["Si", 0.6667, 0.6667, 0.1604], ["Si", 0.8333, 0.0, 0.1604], ["Si", 0.6667, 0.1667, 0.1604], ["Si", 0.8333, 0.5, 0.1604], ["Si", 0.0, 0.8333, 0.1604], ["Si", 0.0, 0.3333, 0.1604], ["C", 1.0, 0.5, 0.1737], ["C", 0.1667, 0.8333, 0.1737], ["C", 0.0, 0.0, 0.1737], ["C", 0.1667, 0.3333, 0.1737], ["C", 0.3333, 0.6667, 0.1737], ["C", 0.3333, 0.1667, 0.1737], ["C", 0.5, 0.5, 0.1737], ["C", 0.6667, 0.8333, 0.1737], ["C", 0.5, 1.0, 0.1737], ["C", 0.6667, 0.3333, 0.1737], ["C", 0.8333, 0.6667, 0.1737], ["C", 0.8333, 0.1667, 0.1737], ["Si", 1.0, 0.5, 0.2139], ["Si", 0.1667, 0.8333, 0.2139], ["Si", 0.0, 0.0, 0.2139], ["Si", 0.1667, 0.3333, 0.2139], ["Si", 0.3333, 0.6667, 0.2139], ["Si", 0.3333, 0.1667, 0.2139], ["Si", 0.5, 0.5, 0.2139], ["Si", 0.6667, 0.8333, 0.2139], ["Si", 0.5, 1.0, 0.2139], ["Si", 0.6667, 0.3333, 0.2139], ["Si", 0.8333, 0.6667, 0.2139], ["Si", 0.8333, 0.1667, 0.2139], ["C", 0.1667, 0.6667, 0.2273], ["C", 0.3333, 0.0, 0.2273], ["C", 0.1667, 0.1667, 0.2273], ["C", 0.3333, 0.5, 0.2273], ["C", 0.5, 0.8333, 0.2273], ["C", 0.5, 0.3333, 0.2273], ["C", 0.6667, 0.6667, 0.2273], ["C", 0.8333, 0.0, 0.2273], ["C", 0.6667, 0.1667, 0.2273], ["C", 0.8333, 0.5, 0.2273], ["C", 0.0, 0.8333, 0.2273], ["C", 0.0, 0.3333, 0.2273], ["H", 0.1667, 0.6667, 0.25], ["H", 0.3333, 0.0, 0.25], ["H", 0.1667, 0.1667, 0.25], ["H", 0.3333, 0.5, 0.25], ["H", 0.5, 0.8333, 0.25], ["H", 0.5, 0.3333, 0.25], ["H", 0.6667, 0.6667, 0.25], ["H", 0.8333, 0.0, 0.25], ["H", 0.6667, 0.1667, 0.25], ["H", 0.8333, 0.5, 0.25], ["H", 0.0, 0.8333, 0.25], ["H", 0.0, 0.3333, 0.25], ["O", 0.004, 0.6574, 0.6706], ["O", 0.5706, 0.0583, 0.7222], ["Al", 0.8677, 0.7055, 0.6746], ["O", 0.9436, 0.0104, 0.855], ["Al", 0.7617, 0.2311, 0.7822], ["Al", 0.7996, 0.4659, 0.9405], ["Zn", 0.145, 0.6779, 0.9381], ["O", 0.8567, 0.1574, 0.9639], ["O", 0.0251, 0.5666, 0.7227], ["O", 0.8309, 0.167, 0.6174], ["Al", 0.6915, 0.5941, 0.7366], ["Al", 0.9835, 0.331, 0.6397], ["O", 0.1076, 0.4644, 0.6719], ["Al", 0.9859, 0.3389, 0.942], ["Zn", 0.463, 0.9165, 0.6903], ["O", 0.3253, 0.4732, 0.7701], ["Al", 0.9689, 0.7799, 0.907], ["Zn", 0.3329, 0.2468, 0.6841], ["O", 0.4076, 0.3769, 0.822], ["Al", 0.0686, 0.1409, 0.8818], ["O", 0.8428, 0.6386, 0.7672], ["Zn", 0.6301, 0.1947, 0.658], ["Al", 0.2684, 0.3323, 0.7954], ["O", 0.8975, 0.7341, 0.8712], ["Zn", 0.0064, 0.396, 0.8141], ["Zn", 0.3321, 0.8128, 0.6349], ["O", 0.9084, 0.8912, 0.6736], ["O", 0.7156, 0.9815, 0.9196], ["O", 0.6474, 0.3226, 0.9648], ["Al", 0.7856, 0.7312, 0.79], ["Al", 0.4803, 0.998, 0.7577], ["O", 0.007, 0.0225, 0.9645], ["Zn", 0.4516, 0.6653, 0.7651], ["O", 0.8921, 0.2627, 0.7112], ["O", 0.7999, 0.2045, 0.8173], ["O", 0.1503, 0.816, 0.9641], ["O", 0.7871, 0.1097, 0.7615], ["Zn", 0.8496, 0.421, 0.6973], ["Al", 0.4846, 0.1645, 0.9487], ["O", 0.8188, 0.3167, 0.9242], ["O", 0.1873, 0.0858, 0.6634], ["O", 0.7713, 0.9402, 0.7249], ["Al", 0.7654, 0.2807, 0.8481], ["O", 0.9817, 0.4766, 0.6167], ["Al", 0.7264, 0.9185, 0.764], ["O", 0.5843, 0.1795, 0.7718], ["O", 0.721, 0.6629, 0.8243], ["O", 0.541, 0.6482, 0.9185], ["O", 0.9954, 0.1934, 0.6641], ["O", 0.8702, 0.6616, 0.6163], ["O", 0.1568, 0.8616, 0.9029], ["O", 0.4949, 0.4466, 0.8709], ["O", 0.7277, 0.5438, 0.6607], ["O", 0.673, 0.8508, 0.6172], ["O", 0.305, 0.9591, 0.7547], ["Al", 0.5029, 0.4642, 0.9081], ["Al", 0.0571, 0.3104, 0.6942], ["Al", 0.5951, 0.4826, 0.8385], ["O", 0.1274, 0.0889, 0.9136], ["Zn", 0.3804, 0.5547, 0.6972], ["O", 0.213, 0.3518, 0.7135], ["Al", 0.6762, 0.0, 0.632], ["O", 0.8158, 0.7092, 0.7112], ["Al", 0.2307, 0.065, 0.7457], ["O", 0.8282, 0.8187, 0.9217], ["O", 0.1469, 0.3186, 0.9638], ["O", 0.1711, 0.3199, 0.866], ["O", 0.8409, 0.9195, 0.7932], ["O", 0.7, 0.1532, 0.8734], ["O", 0.351, 0.1665, 0.6158], ["Al", 0.5526, 0.424, 0.6462], ["O", 0.6613, 0.7153, 0.7628], ["O", 0.4131, 0.451, 0.6672], ["Al", 0.1307, 0.6255, 0.6905], ["O", 0.6742, 0.3664, 0.6172], ["O", 0.5206, 0.9993, 0.616], ["O", 0.3358, 0.6601, 0.6172], ["O", 0.9991, 0.0063, 0.617], ["O", 0.0974, 0.2829, 0.8085], ["Al", 0.6672, 0.8149, 0.9029], ["Zn", 0.559, 0.2498, 0.7327], ["Al", 0.906, 0.5281, 0.7516], ["O", 0.6486, 0.0253, 0.6675], ["Al", 0.7763, 0.157, 0.9049], ["O", 0.3298, 0.1743, 0.9656], ["O", 0.3691, 0.2153, 0.7237], ["O", 0.9678, 0.2077, 0.906], ["Zn", 0.3245, 0.489, 0.6352], ["O", 0.1424, 0.3444, 0.6175], ["O", 0.9646, 0.4694, 0.9656], ["Al", 0.2764, 0.0262, 0.6407], ["O", 0.3129, 0.6616, 0.9643], ["O", 0.3387, 0.9374, 0.6638], ["O", 0.5058, 0.2633, 0.6657], ["Zn", 0.9328, 0.0947, 0.8185], ["O", 0.9584, 0.4304, 0.8544], ["O", 0.8105, 0.6295, 0.966], ["Al", 0.6737, 0.6502, 0.9468], ["O", 0.1343, 0.4956, 0.9217], ["Al", 0.3248, 0.3112, 0.8569], ["Al", 0.757, 0.0988, 0.7232], ["Zn", 0.3308, 0.5294, 0.9406], ["O", 0.4964, 0.024, 0.9647], ["O", 0.8335, 0.3547, 0.6588], ["O", 0.063, 0.9908, 0.73], ["Zn", 0.0825, 0.4164, 0.8847], ["O", 0.9361, 0.6027, 0.916], ["O", 0.5319, 0.8674, 0.7673], ["O", 0.4964, 0.4893, 0.6163], ["O", 0.2587, 0.2133, 0.7687], ["Al", 0.8142, 0.8159, 0.8531], ["O", 0.511, 0.528, 0.9669], ["O", 0.1923, 0.8662, 0.6171], ["Zn", 0.8823, 0.5466, 0.8736], ["O", 0.6598, 0.7974, 0.8673], ["O", 0.3307, 0.3612, 0.9225], ["O", 0.3258, 0.705, 0.6963], ["Al", 0.9047, 0.9022, 0.712], ["O", 0.5027, 0.5096, 0.7275], ["O", 0.7031, 0.405, 0.8441], ["O", 0.9053, 0.4137, 0.7785], ["O", 0.6999, 0.8245, 0.9664], ["O", 0.2504, 0.1308, 0.8662], ["O", 0.733, 0.4378, 0.7304], ["Al", 0.8458, 0.5064, 0.6359], ["Al", 0.2048, 0.2051, 0.9435], ["Al", 0.3334, 0.3577, 0.7405], ["O", 0.4311, 0.1477, 0.9141], ["Al", 0.263, 0.0472, 0.8982], ["O", 0.6627, 0.4964, 0.9233], ["Al", 0.017, 0.0476, 0.6524], ["Al", 0.8381, 0.9811, 0.9472]]}, "definitions": "The barrier for holes is the channel's valence edge less the insulator's, and that for electrons is the insulator's conduction edge less the channel's. By our own rule, the glass's valence edge passes over one filled level for every 20 anions, which in oxides usually puts it 0.2 to 0.7 eV under the highest, and with nitrogen can put it further. Its conduction edge passes over up to as many empty levels that are spread over fewer than ten atoms.", "run_times": ["r²SCAN and HSE06 on the channel's crystal (8 atoms): 8 s on 16 vCPUs (Intel Xeon).", "melt, quench and vibrations of the glass with PET-MAD, 6 runs (127 atoms): 2,725 to 2,866 s each on 4 vCPUs (AMD EPYC).", "r²SCAN relaxation of the glass in the DFT code, 6 runs (127 atoms): 168 to 658 s each on 16 vCPUs (AMD EPYC, Intel Xeon).", "levels of the glass in the DFT code, once with HSE06 and twice with dielectric-dependent PBE0, 6 runs (127 atoms): 252 to 1,050 s each on 16 vCPUs (AMD EPYC, Intel Xeon).", "melt and quench of the insulator on the channel with PET-MAD, 10 runs (300 atoms): 1,037 to 1,788 s each on 16 vCPUs (AMD EPYC, Intel Xeon).", "r²SCAN relaxation of the stack in the DFT code, 10 runs (396 atoms): 313 to 825 s each on 16 vCPUs (Intel Xeon)."]}